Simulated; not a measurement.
{"formula": "Ba2YCr2F11", "space_group": "P3_2", "property": "refractive index and optical absorption", "method": {"name": "r²SCAN+U by independent particles, moved to HSE06's gap, without excitons, local fields, phonons or spin–orbit coupling", "program": "dft", "known_error": "We have no test on magnets, and in our tests on 54 other crystals with direct gaps over 1.2 eV, it missed the refractive index measured below the gap by 3% on average."}, "notes": ["In a magnet one shift for all transitions is crude, and those within an ion's own shell, which colour many such crystals, are missing.", "The onsets share the error of HSE06's gap. In our tests on 44 magnetic insulators of 3d metals, HSE06 missed the measured gap, mostly an edge of absorption, by 0.7 eV on average, and was usually too wide.", "Coordinates of k are in the reciprocal axes of the conventional cell.", "The remaining notes are on the crystal's structure and ground state.", "In our tests on five chlorides and bromides, the gap in r²SCAN with a U was up to 1.5 eV too narrow. We have tested no fluoride, whose gap may be several eV too narrow.", "r²SCAN+U can choose the wrong magnetic order, or give one to a crystal that really has none."], "caution": "The crystal's structure or ground state is in some doubt; see the notes after the results.", "structure": {"cell": {"a": 7.826, "c": 13.27}, "sites": [["Ba", "3a", -0.012, 0.1358, 0], ["Ba", "3a", 0.5055, 0.1896, 0.7978], ["Y", "3a", 0.1995, 0.5611, 0.2356], ["Cr", "3a", 0.0331, 0.3791, 0.7339], ["Cr", "3a", 0.3378, 0.2865, 0.5664], ["F", "3a", -0.0273, 0.3832, 0.1296], ["F", "3a", 0.0385, 0.2785, 0.3124], ["F", "3a", 0.0929, 0.5163, 0.6011], ["F", "3a", 0.0695, 0.1547, 0.5124], ["F", "3a", 0.062, 0.791, 0.0382], ["F", "3a", 0.1211, 0.4689, 0.8916], ["F", "3a", 0.257, 0.6439, 0.4118], ["F", "3a", 0.2905, 0.1655, 0.1423], ["F", "3a", 0.3682, 0.3349, 0.9413], ["F", "3a", 0.4691, 0.371, 0.4293], ["F", "3a", 0.599, 0.3596, 0.6188]], "relaxed_in": "r²SCAN+U (U = 1 eV on Cr)", "starting_structure": "a calculated one from the Materials Project"}, "values": {"refractive_index_at_long_wavelengths": 1.54, "electronic_permittivity": 2.37, "refractive_index_at_589_nm": 1.55, "birefringence_at_long_wavelengths": 0.007, "birefringence_at_589_nm": 0.007, "abbe_number": 76, "onset_of_direct_absorption_at_1_per_μm_eV": 4.28, "onset_above_band_gap_eV": 0.01, "onset_of_direct_absorption_at_10_per_μm_eV": 9.07, "direct_absorption_at_589_nm_per_μm": 0, "efficiency_of_an_ideal_solar_cell_0.5_μm_thick_by_direct_absorption_percent": 0.0}, "ground_state": {"method": "r²SCAN+U", "program": "dft", "energy_above_hull_meV_per_atom": 89, "magnetic_order": "ferromagnetic", "kind_of_order_is_decided_in_this_method": false}, "notes_on_the_results": {"notes": ["Every transition is moved up by 1.92 eV, which makes the least direct gap 4.27 eV, as in HSE06. That is also its band gap.", "The transition across r²SCAN+U's least direct gap, at a point near k = (0.67, −0.33, 0.03), is weak: its Kane energy 2|p|²/m is 0.02 eV, as a mean over polarisations (0.03 across c and 0.00 along c). That is summed over the 3 transitions within about 0.03 eV of the lowest. No transition at that point up to 3.0 eV higher has a mean Kane energy of 1 eV.", "The polarisations' onsets lie close together: their spread, from where one reaches 1 per μm to where all do, is 0.07 eV.", "The remaining notes are on the crystal's structure and ground state.", "The crystal's relaxation moved far from the starting structure.", "The lowest calculated mixture of competing phases rests on the fitted energy of Cr, with which that metal's compounds are usually off by 0.1 eV for each of its atoms, and seldom by over 0.3. Alloys and other metal-rich compounds of Cr are left out in r²SCAN+U, and one of them might lower the mixture.", "The magnetic order is undecided, since the lowest states are too close to rank with confidence."]}, "run_times": {"this_property": ["HSE06 single point with band energies (48 atoms, 12 k-points, bands at 3 k-points, spin-polarised): 2.2 min on 32 vCPUs (AMD EPYC).", "r²SCAN+U single point with independent-particle optics (48 atoms, 72 k-points, 439 bands, k·p interpolation between the k-points, spin-polarised): 3.4 min on 16 vCPUs (AMD EPYC).", "r²SCAN+U single point with independent-particle optics (48 atoms, 72 k-points, 1 k-point for the optics, 144 empty bands, spin-polarised): 5.3 min on 16 vCPUs (Intel Xeon).", "Together these used 3.5 vCPU-hours."]}}